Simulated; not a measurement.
{"material": "CuZn(110) on VC(110) (rock salt structure)", "family": "metal films on conducting carbides and nitrides", "design": {"metal": "CuZn(110)", "substrate": "VC(110)"}, "interface": "CuZn(110) on VC(110) (rock salt structure)", "metal_structure": "caesium chloride", "model": "A clean film on a clean face, at 0 K. It is strained to a common cell with at least six of its atoms to a layer, and never to a smaller one or a multiple of that, even where the two lattices match, so it usually meets the face at many different sites. The work of adhesion is the work to part them, or twice the metal's surface energy if that is less. The contact angle follows from it by the Young–Dupré equation.", "method": "r²SCAN+rVV10 with PAW at 450 eV, in the DFT code. The learned potential PET-MAD searched for the face's reconstruction and the film's placing, and DFT relaxed the lowest that it found, with the ceramic's lower half held and the film's outer layers rigid. There is no dipole correction. The ceramic's surface energy is that of the lowest reconstruction that PET-MAD found in short searches of the face's smallest cell and of larger ones, by r²SCAN+rVV10, with its own PAW datasets and a smooth cutoff centred on 390 eV. It was relaxed on the slab's top, and the underside's share was taken off, so that the value is for a slab with it on both faces. A longer search might lower it. Each material's crystal, the ceramic's surface energy, the metal's and an insulator's band edges were calculated once beforehand, and aren't among this design's timed runs. The crystals and edges are from the DFT code, and a surface energy whose method isn't given above is from the DFT code.", "check_against_measurements": {"summary": "The work of adhesion was compared with published wetting, mostly read at second hand (Samsonov 1980, Xiao 1996, Nicholas 1998, Frage 2002, and others). Nearly all is of liquid drops, whose works were divided by 0.78, the median ratio of the liquids' measured tensions to the calculated surface energies. Only six pairs on these crystals were scored, too few for a verdict. Changes between Ag, Cu, Co and Ni on TiN were 0.89 J/m² off, against 1.68 for predicting none. The one change of substrate was 2.7 J/m² off, against a single doubtful angle for Co on ZrN, so the least change is supported only for a change of metal. On TiN and TiC, Ag, Cu, Co and Sn came out 0.5 to 1.2 J/m² too high. Pairs that reacted in the laboratory or were disputed were left out, though some are allowed here, such as Co on TiC. The angle was not scored, and the height is unchecked. Those six are all on the rock salt structure. Two that were found later, Cu on Mo₂C and Ag on Ti₂SnC, were missed by 0.1 and 0.2 J/m². The second was calculated to wet fully, so its value is just twice silver's surface energy. The other structures are unchecked, as are films of Sb, Bi and compounds.", "properties": {"work of adhesion": {"bar": "missed, with an error in a change of 1.30 J/m² where at most 0.45 was allowed, on 4 independent changes where 8 were needed", "least_change_taken_as_resolved": "1.5 J/m²"}}}, "warnings": ["The film is perfectly ordered, and none of its elements is let gather at a face. Its contact angle is only formal."], "caution": "Some of these results are doubtful; see the notes after them.", "work_of_adhesion_J_per_m2": null, "work_to_part_J_per_m2": null, "work_to_part_before_sides_relax_J_per_m2": null, "work_to_part_by_PET_MAD_J_per_m2": null, "given_back_as_sides_relax_J_per_m2": null, "contact_angle_degrees": null, "metal_surface_energy_J_per_m2": 1.61, "ceramic_surface_energy_mean_of_both_faces_J_per_m2": 3.3, "first_layer_above_highest_ceramic_atom_angstrom": 2.0, "first_layer_to_nearest_ceramic_atom": {"Cu–C": {"least_angstrom": 1.94, "mean_angstrom": 2.4, "film_atoms": 3, "film_atoms_near_the_least": 2, "near_means_within_angstrom": 0.35}, "Cu–V": {"least_angstrom": 2.75, "mean_angstrom": 2.77, "film_atoms": 3, "film_atoms_near_the_least": 3, "near_means_within_angstrom": 0.35}, "Zn–C": {"least_angstrom": 2.01, "mean_angstrom": 2.63, "film_atoms": 3, "film_atoms_near_the_least": 1, "near_means_within_angstrom": 0.35}, "Zn–V": {"least_angstrom": 2.61, "mean_angstrom": 2.72, "film_atoms": 3, "film_atoms_near_the_least": 3, "near_means_within_angstrom": 0.35}}, "in_the_top_angstrom_of_a_cell_of_the_bare_face": "1 C and 1 V, for the reconstruction under the film", "area_angstrom2": 36.3, "film_principal_strains": [0.0069, 0.0069], "angle_as_laid_between_film_shortest_in_plane_bond_and_face_shortest_repeat_degrees": 15.8, "k_mesh": [5, 4, 1], "crystals": ["CuZn is indexed in Pm-3m, with a = 2.906 Å, as DFT relaxed it. It started from the Crystallography Open Database's entry 9008814, which PET-MAD relaxed first."], "structure_relaxed_by_PET_MAD": {"cell_angstrom": [[2.926, 4.138, 0.0], [-5.852, 4.138, 0.0], [0.0, 0.0, 26.65]], "elements": ["C", "C", "C", "V", "V", "V", "C", "C", "C", "V", "V", "V", "C", "C", "C", "V", "V", "V", "C", "C", "C", "V", "V", "V", "C", "C", "C", "V", "V", "V", "C", "C", "C", "V", "V", "V", "Zn", "Zn", "Zn", "Cu", "Cu", "Cu", "Zn", "Zn", "Zn", "Cu", "Cu", "Cu", "Zn", "Zn", "Zn", "Cu", "Cu", "Cu", "Zn", "Zn", "Zn", "Cu", "Cu", "Cu"], "positions_angstrom": [[-2.925, 6.21, 5.5], [0.002, 2.072, 5.5], [-2.925, 2.072, 5.5], [-2.925, 4.139, 5.727], [-5.851, 4.139, 5.727], [0.001, 4.139, 5.727], [-1.462, 4.14, 6.979], [-4.389, 4.14, 6.979], [1.464, 4.14, 6.979], [-1.462, 6.209, 6.954], [-4.388, 6.209, 6.954], [-1.462, 2.07, 6.954], [-2.926, 6.207, 8.469], [-0.0, 2.069, 8.469], [-2.926, 2.069, 8.469], [-2.926, 4.138, 8.469], [0.0, 0.0, 8.469], [-0.0, 4.138, 8.469], [-1.468, 4.136, 9.92], [-4.384, 4.134, 9.92], [1.463, 4.135, 9.917], [-1.466, 6.205, 9.941], [1.461, 2.064, 9.934], [-1.467, 2.067, 9.933], [-2.932, 6.202, 11.435], [-0.001, 2.063, 11.416], [-2.921, 2.062, 11.437], [-2.927, 4.132, 11.454], [-5.845, 4.13, 11.419], [-0.009, 4.136, 11.421], [-1.468, 4.134, 12.899], [-4.386, 4.126, 12.895], [1.464, 4.13, 12.854], [-1.464, 6.202, 12.738], [-4.401, 6.23, 12.721], [-1.452, 2.041, 12.724], [-0.162, 10.058, 14.997], [-4.396, 8.25, 14.872], [0.148, 6.456, 15.01], [-1.248, 4.271, 14.806], [-1.688, 8.099, 14.793], [-2.927, 10.315, 15.133], [-1.498, 6.154, 17.023], [-2.489, 8.797, 17.044], [-3.502, 11.731, 17.06], [-0.055, 8.244, 16.917], [-4.063, 6.805, 17.075], [-4.848, 9.573, 17.076], [-0.544, 9.582, 19.095], [-4.446, 8.203, 19.095], [0.432, 6.823, 19.095], [-1.032, 4.754, 19.095], [-2.007, 7.513, 19.095], [-2.982, 10.272, 19.095], [-1.519, 6.134, 21.15], [-2.495, 8.893, 21.15], [-3.47, 11.651, 21.15], [-0.056, 8.203, 21.15], [-3.958, 6.823, 21.15], [-4.933, 9.582, 21.15]]}, "structure_relaxed_by_DFT": {"cell_angstrom": [[2.926, 4.138, 0.0], [-5.852, 4.138, 0.0], [0.0, 0.0, 26.65]], "elements": ["C", "C", "C", "V", "V", "V", "C", "C", "C", "V", "V", "V", "C", "C", "C", "V", "V", "V", "C", "C", "C", "V", "V", "V", "C", "C", "C", "V", "V", "V", "C", "C", "C", "V", "V", "V", "Zn", "Zn", "Zn", "Cu", "Cu", "Cu", "Zn", "Zn", "Zn", "Cu", "Cu", "Cu", "Zn", "Zn", "Zn", "Cu", "Cu", "Cu", "Zn", "Zn", "Zn", "Cu", "Cu", "Cu"], "positions_angstrom": [[-2.925, 6.21, 5.5], [0.002, 2.072, 5.5], [-2.925, 2.072, 5.5], [-2.925, 4.139, 5.727], [-5.851, 4.139, 5.727], [0.001, 4.139, 5.727], [-1.462, 4.14, 6.979], [-4.389, 4.14, 6.979], [1.464, 4.14, 6.979], [-1.462, 6.209, 6.954], [-4.388, 6.209, 6.954], [-1.462, 2.07, 6.954], [-2.926, 6.207, 8.469], [0.0, 2.069, 8.469], [-2.926, 2.069, 8.469], [-2.926, 4.138, 8.469], [0.0, 0.0, 8.469], [0.0, 4.138, 8.469], [-1.469, 4.14, 9.918], [-4.384, 4.136, 9.918], [1.463, 4.138, 9.912], [-1.463, 6.208, 9.936], [1.464, 2.064, 9.925], [-1.465, 2.075, 9.927], [-2.929, 6.206, 11.427], [-0.001, 2.069, 11.398], [-2.923, 2.068, 11.428], [-2.928, 4.137, 11.435], [-5.848, 4.134, 11.398], [-0.004, 4.142, 11.396], [-1.471, 4.143, 12.906], [-4.38, 4.13, 12.908], [1.464, 4.136, 12.84], [-1.464, 6.203, 12.73], [-4.408, 6.231, 12.699], [-1.445, 2.049, 12.703], [-0.25, 9.943, 14.959], [-4.394, 8.24, 14.846], [0.231, 6.546, 14.976], [-1.152, 4.365, 14.802], [-1.791, 7.989, 14.794], [-2.93, 10.31, 15.085], [-1.501, 6.159, 16.934], [-2.484, 8.835, 17.02], [-3.508, 11.706, 17.028], [-0.055, 8.244, 16.891], [-4.038, 6.837, 17.027], [-4.872, 9.552, 17.022], [-0.545, 9.588, 19.042], [-4.447, 8.208, 19.042], [0.43, 6.829, 19.042], [-1.033, 4.759, 19.042], [-2.008, 7.518, 19.042], [-2.984, 10.277, 19.042], [-1.52, 6.139, 21.097], [-2.496, 8.898, 21.097], [-3.471, 11.657, 21.097], [-0.057, 8.208, 21.097], [-3.959, 6.829, 21.097], [-4.934, 9.587, 21.097]]}, "notes_on_the_results": {"warnings": ["The film wasn't laid on the reconstruction whose surface energy is given, but on a costlier one. On the lower one its height, its structure and any barrier could differ a good deal."], "why_null": "Values of work_of_adhesion_J_per_m2, work_to_part_J_per_m2, work_to_part_before_sides_relax_J_per_m2, work_to_part_by_PET_MAD_J_per_m2, given_back_as_sides_relax_J_per_m2 and contact_angle_degrees that aren't known to be sound are left out."}, "run_times": ["search of a film's placings with PET-MAD (60 atoms): 50 s on 16 vCPUs (AMD EPYC).", "r²SCAN+rVV10 relaxation of a slab, 5 runs (24 to 60 atoms): 45 to 196 s each on 16 vCPUs (AMD EPYC, Intel Xeon)."]}